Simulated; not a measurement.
{"title": "On InF₃(01-12), one In atom takes 3 dmae in exchange for the surface's halide", "sort": "ligand exchange", "process": "A model of a step in thermal atomic layer etching. Materials and reagents are varied systematically, so this pair needn't be a known or workable etch.", "surface": "InF₃(01-12). The reacting atom is one of the top In atoms, chosen for its low coordination. It starts with 6 F as neighbours, of which no F is terminal.", "notation": "Each energy is that of its equation's right side less the left, so it's negative where energy is released. What isn't in square brackets is a gas. dmae is 2-dimethylaminoethoxide.", "series": [{"series": "On fluorides and fluorinated surfaces, a metal atom takes 3 dmae in exchange for the surface's halide", "what_changes": "the surface", "here": "InF₃(01-12)"}, {"series": "On InF₃(01-12), one In atom takes 3 of an anionic ligand in exchange for the surface's halide", "what_changes": "the ligand", "here": "dmae"}, {"series": "On InF₃(01-12), one In atom takes one dmae after another", "what_changes": "their number", "here": 3}, {"series": "On fluorides and fluorinated surfaces, a metal atom takes as many dmae as its valence", "what_changes": "the surface", "here": "InF₃(01-12)"}], "method": {"slab": "The slab was cut from the crystal, at r²SCAN+rVV10's lattice, as a stoichiometric and nonpolar one whose ending the learned potential PET-MAD chose. Both its sides were relaxed in r²SCAN+rVV10 before its lowest atoms were held. As it relaxed, the face rebuilt itself, so that its top octahedra share edges in pairs, and none has a terminal F. For this record DFT relaxed all but the 24 held atoms of the slab's 96 (In₂₄F₇₂), in a periodic cell of 11.46 by 11.74 Å at 61° (1.17 nm²) that is 30 Å high.", "dft": "Plane-wave PAW DFT in our DFT code, with a cutoff of 570 eV (around which the plane waves fade out), the Γ point alone, Gaussian smearing of 0.02 eV and a dipole correction. Each gas is one molecule in a box, at the same cutoff. Structures were converged on r²SCAN+rVV10's own forces, to 0.03 eV/Å unless a doubt says otherwise, by our optimiser, in which a learned potential only chooses the next point. Each energy is then a single point with a search for lower electronic states, magnetic ones included. The values in HSE06-D3(BJ), rev-vdW-DF2, RPBE and ωB97M-V are such single points on r²SCAN+rVV10's structures, and not those methods' own minima or saddles. RPBE has no dispersion term, so can put a state that dispersion binds, as it does a large adsorbed molecule, far too high.", "search": "Each changed surface was searched with the potential PET-MAD-S 1.6, learned from r²SCAN without spin, with D3(BJ) added, in 480 to 576 relaxations from random starts, short hot dynamics, ligands placed anew and hops of anions. Only forms in which every ligand is whole and bonded to the reacting atom, and no other metal atom has moved by over 1.6 Å, were counted. Those counts include a deeper search, from new starts and with more moves of anions, for the surface with 2 dmae on its In atom and 2 F fewer, the surface with 3 dmae on its In atom and 3 F fewer and the surface without its In atom and 3 F. The vacancy was also searched without the limit on moves, which found nothing over 0.1 eV below the given form. More starts were then made from these states' forms and their relatives' (with other ligands, or more or fewer, on this slab or a like one), and most were first relaxed and ranked with a second learned potential. Such a start led DFT to the given form of [the surface without its In atom and 3 F]. This record's counts and times leave out that ranking, and the starts that weren't kept. Molecules' shapes and spins were searched with the learned potential OrbMol-v2. DFT relaxed the lowest one or few of each, and its own lowest is given. A lower form may exist.", "crystal": "The bulk crystal is InF₃ in the space group R-3c, relaxed in r²SCAN+rVV10, with a 5×5×5 mesh of k-points."}, "known_errors": ["This sort missed our check against the temperatures at which chlorosilanes and TiCl₄ begin to etch fluoride powders, which tests only an order. Over 17 cases, the energy of an atom's whole removal from one flat face in r²SCAN+rVV10 put 28 of 38 like pairs (74%) in the measured order, where the mark was 75% and chance gives 50%. Those cases rest on seven slabs, and no other ligand or sort of surface was tested.", "A search with twice the effort and another seed led DFT to a form of one of the changed surfaces over 0.1 eV lower in 11 of 46 repeated cases (by up to 1.33 eV). Those repeats were made without any deeper search. On halides, slabs with 1.5 to 2.1 times the atoms changed 12 cases' energies by 0.076 eV on average (2.1% of their mean size), and by at most 0.22. VASP, on the same structures and where it found the same total moments, changed 26 cases' energies by 0.035 eV on average (1.3% of their mean size), and by at most 0.18. A finer k-mesh changed 24 cases' energies by 0.007 eV on average (0.2% of their mean size), and by at most 0.08.", "With two or more ligands on the atom, one search alone can miss a far lower form. ", "Molecules and crystals passed our check of the changes between like cases, against measured or tabulated enthalpies, which include the vibrations that these energies lack. r²SCAN+rVV10's mean errors, with their shares of the enthalpies' mean size, were 0.17 eV (5%) for 19 sublimations of halides, 0.10 eV (9%) for 13 gaseous dimers and adducts, 0.31 eV (33%) for 9 gas reactions that each exchange two to four F for Cl (half of it from InF₃ alone) and 0.33 eV (35%) for 4 reactions that form gaseous acetylacetonates. In the first two groups its values mostly lie above the enthalpies. On r²SCAN+rVV10's structures the four shares were 4, 8, 50 and 52% in HSE06-D3(BJ); 11, 10, 39 and 46% in rev-vdW-DF2; 43, 42, 41 and 53% in RPBE; 4, 5, 35 and 24% in ωB97M-V.", "Energies are electronic ones, extrapolated to no smearing, with no zero-point, thermal or entropy terms and no spin–orbit coupling. They hold for this slab and coverage, and the slab's size wasn't varied for this case.", "These are differences between minima. No barrier was calculated, nor any decomposition of the ligands, and each gas is the one written molecule, though some would condense or form larger ones."], "doubts": ["Some of these results are doubtful; see the notes after them."], "values": [{"quantity": "energy to take up the last ligand from its acid", "definition": "[the surface with 2 dmae on its In atom and 2 F fewer] + Hdmae → [the surface with 3 dmae on its In atom and 3 F fewer] + HF", "eV": {"r²SCAN+rVV10": 0.35, "HSE06-D3(BJ)": 0.3, "rev-vdW-DF2": 0.34, "RPBE": 1.29, "ωB97M-V": 0.26}, "agreement": "The 4 methods with dispersion agree on the sign, and span 0.09 eV, or 26% of r²SCAN+rVV10's value. RPBE, without dispersion, has the same sign as r²SCAN+rVV10."}, {"quantity": "energy for the atom to leave with its ligands", "definition": "[the surface with 3 dmae on its In atom and 3 F fewer] → [the surface without its In atom and 3 F] + In(dmae)₃", "eV": {"r²SCAN+rVV10": 4.84, "HSE06-D3(BJ)": 4.55, "rev-vdW-DF2": 3.94, "RPBE": 0.76, "ωB97M-V": 4.85}, "agreement": "The 4 methods with dispersion agree on the sign, and span 0.91 eV, or 19% of r²SCAN+rVV10's value. RPBE, without dispersion, has the same sign as r²SCAN+rVV10."}, {"quantity": "energy for the atom to leave as its plain halide", "definition": "[the starting surface] → [the surface without its In atom and 3 F] + InF₃", "eV": {"r²SCAN+rVV10": 4.86, "HSE06-D3(BJ)": 4.41, "rev-vdW-DF2": 3.85, "RPBE": 2.49, "ωB97M-V": 4.68}, "agreement": "The 4 methods with dispersion agree on the sign, and span 1.01 eV, or 21% of r²SCAN+rVV10's value. RPBE, without dispersion, has the same sign as r²SCAN+rVV10."}, {"quantity": "energy of the whole removal from this site", "definition": "[the starting surface] + 3 Hdmae → [the surface without its In atom and 3 F] + In(dmae)₃ + 3 HF", "eV": {"r²SCAN+rVV10": 3.91, "HSE06-D3(BJ)": 3.62, "rev-vdW-DF2": 3.11, "RPBE": 3.1, "ωB97M-V": 3.73}, "agreement": "The 4 methods with dispersion agree on the sign, and span 0.80 eV, or 20% of r²SCAN+rVV10's value. RPBE, without dispersion, has the same sign as r²SCAN+rVV10."}, {"quantity": "energy of the whole removal from the bulk crystal", "definition": "[one In atom's share of the bulk crystal] + 3 Hdmae → In(dmae)₃ + 3 HF", "eV": {"r²SCAN+rVV10": 2.72, "HSE06-D3(BJ)": 2.54, "rev-vdW-DF2": 2.2, "RPBE": 2.55, "ωB97M-V": 2.57}, "agreement": "The 4 methods with dispersion agree on the sign, and span 0.52 eV, or 19% of r²SCAN+rVV10's value. RPBE, without dispersion, has the same sign as r²SCAN+rVV10."}], "notes": ["With 2 dmae, 1 of the surface's own F has gone to a new site, and that state's energy includes this, on which the methods can differ much.", "With 3 dmae, 1 of the surface's own F has gone to a new site, and that state's energy includes this, on which the methods can differ much."], "states": {"about": "All of these are r²SCAN+rVV10's, unless a key names another method. An atom's number is its place in the cell, and a bonded neighbour is any atom within about 1.3 times the sum of the covalent radii. A slab's gap and edges are those of the whole thin slab at its k-points, surface states and underside included, so they aren't the material's own. Where a molecule has no bound empty level, its LUMO is a state of its box. The dipole is the whole cell's, and is positive where its positive end is on top. Numbers differ from state to state. Positions are those of the reacting atom, its ligands and their bonded neighbours, or of the atoms around a vacancy, with the vacuum along +z.", "each": [{"state": "the starting surface", "formula": "In₂₄F₇₂", "bonded_neighbours_Å": {"In22": "F41 2.08, F42 2.08, F74 2.09, F86 2.09, F88 2.10, F91 2.13"}, "bonds_that_tie_it_to_the_surface_Å": {"In22": [2.08, 2.08, 2.09, 2.09, 2.1, 2.13]}, "bader_charges_e": {"In22": 2.23}, "gap_eV": {"r²SCAN+rVV10": 4.75, "HSE06-D3(BJ)": 6.19}, "band_edges_from_the_vacuum_eV": {"r²SCAN+rVV10": {"highest_filled": -9.62, "lowest_empty": -4.87}, "HSE06-D3(BJ)": {"highest_filled": -10.73, "lowest_empty": -4.55}}, "dipole_e_Å": -0.01, "positions_Å": "In22 2.01 -0.08 14.93; F41 0.46 1.10 15.64; F42 1.37 0.62 13.08; F74 3.32 1.38 15.64; F86 3.42 -1.03 13.72; F88 0.45 -1.48 14.90; F91 3.22 -1.28 16.20"}, {"state": "the surface with 2 dmae on its In atom and 2 F fewer", "formula": "In₂₄C₈H₂₀N₂O₂F₇₀", "other_starts_relaxed_by_dft_lie_higher_by_eV": [0.27, 0.49, 0.54, 0.79], "bonded_neighbours_Å": {"In22": "F42 2.06, F87 2.09, F85 2.10, F41 2.14, O111 2.10, O95 2.13"}, "bonds_that_tie_it_to_the_surface_Å": {"In22": [2.06, 2.09, 2.1, 2.14]}, "ligands'_bonds_to_metal_atoms_Å": ["dmae: O95–In20 2.10, O95–In22 2.13, N98–In20 2.37", "dmae: O111–In22 2.10, O111–In24 2.24, N114–In24 2.45"], "rise_from_its_starting_place_Å": -0.06, "bader_charges_e": {"In22": 2.17, "O95": -1.19, "N98": -1.07, "O111": -1.21, "N114": -1.06, "sum over the ligands": -1.0}, "gap_eV": {"r²SCAN+rVV10": 2.86, "HSE06-D3(BJ)": 3.98}, "dipole_e_Å": 1.05}, {"state": "the surface with 3 dmae on its In atom and 3 F fewer", "formula": "In₂₄C₁₂H₃₀N₃O₃F₆₉", "other_starts_relaxed_by_dft_lie_higher_by_eV": [0.04, 0.05, 0.07, 0.13], "bonded_neighbours_Å": {"In22": "F41 2.08, F84 2.11, F86 2.12, O126 2.11, O94 2.14, O110 2.18"}, "bonds_that_tie_it_to_the_surface_Å": {"In22": [2.08, 2.11, 2.12]}, "ligands'_bonds_to_metal_atoms_Å": ["dmae: O94–In20 2.09, O94–In22 2.14, N97–In20 2.34", "dmae: O110–In21 2.09, O110–In22 2.18", "dmae: O126–In22 2.11, O126–In24 2.30, N129–In24 2.44"], "rise_from_its_starting_place_Å": 0.1, "bader_charges_e": {"In22": 2.14, "O94": -1.19, "N97": -1.08, "O110": -1.19, "N113": -1.03, "O126": -1.21, "N129": -1.06, "sum over the ligands": -1.63}, "gap_eV": {"r²SCAN+rVV10": 1.87, "HSE06-D3(BJ)": 2.87}, "band_edges_from_the_vacuum_eV": {"r²SCAN+rVV10": {"highest_filled": -5.04, "lowest_empty": -3.18}, "HSE06-D3(BJ)": {"highest_filled": -5.71, "lowest_empty": -2.84}}, "dipole_e_Å": 1.03, "positions_Å": "In20 4.70 2.43 15.05; In21 -0.86 2.55 14.89; In22 1.85 -0.09 15.03; In24 4.49 -2.30 15.16; F41 1.25 0.56 13.15; F84 3.59 -0.72 14.03; F86 0.36 -1.60 15.00; O94 2.88 1.66 15.74; C95 2.67 1.94 17.11; C96 3.96 1.86 17.87; N97 4.97 2.80 17.35; C98 4.63 4.19 17.74; C99 6.28 2.44 17.93; H100 2.19 2.92 17.21; H101 1.99 1.21 17.56; H102 3.80 2.04 18.94; H103 4.37 0.86 17.74; H104 3.74 4.53 17.23; H105 5.46 4.84 17.46; H106 4.48 4.24 18.82; H107 7.06 3.07 17.52; H108 6.48 1.39 17.70; H109 6.24 2.57 19.02; O110 0.15 1.00 15.86; C111 -0.35 0.55 17.12; C112 -0.71 1.72 18.02; N113 -1.08 1.31 19.37; C114 -1.34 2.48 20.18; C115 -2.23 0.42 19.38; H116 -1.22 -0.09 16.96; H117 0.42 -0.05 17.62; H118 -1.54 2.30 17.55; H119 0.13 2.41 18.09; H120 -2.19 3.08 19.81; H121 -0.45 3.12 20.20; H122 -1.55 2.17 21.21; H123 -2.48 0.18 20.42; H124 -3.11 0.87 18.91; H125 -2.01 -0.52 18.87; O126 3.07 -1.05 16.47; C127 2.80 -1.66 17.70; C128 4.14 -1.91 18.36; N129 4.99 -2.76 17.50; C130 6.41 -2.49 17.76; C131 4.68 -4.18 17.82; H132 2.22 -0.99 18.36; H133 2.24 -2.59 17.58; H134 4.03 -2.36 19.35; H135 4.65 -0.95 18.48; H136 6.65 -2.71 18.81; H137 6.62 -1.44 17.56; H138 7.03 -3.10 17.11; H139 5.29 -4.83 17.21; H140 4.89 -4.35 18.88; H141 3.63 -4.39 17.61"}, {"state": "Hdmae", "formula": "C₄H₁₁NO", "bonded_neighbours_Å": {"H1": "O2 0.97"}, "bader_charges_e": {"H1": 0.57, "O2": -1.14, "N5": -1.05}}, {"state": "HF", "formula": "HF", "bonded_neighbours_Å": {"H1": "F2 0.92"}, "bader_charges_e": {"H1": 0.72, "F2": -0.72}}, {"state": "the surface without its In atom and 3 F", "formula": "In₂₃F₆₉", "other_starts_relaxed_by_dft_lie_higher_by_eV": [0.22, 0.49, 0.71, 0.75], "bonded_neighbours_Å": {"F41": "In21 2.05, In8 2.10", "In21": "F40 1.93, F34 2.05, F41 2.05, F81 2.09, F69 2.09", "F40": "In21 1.93", "F84": "In9 2.07, In23 2.17", "F72": "In20 2.10, In17 2.14", "In23": "F59 2.07, F75 2.09, F68 2.10, F87 2.10, F74 2.15, F84 2.17", "F87": "In23 2.10, In9 2.14", "In9": "F84 2.07, F77 2.09, F82 2.10, F88 2.10, F43 2.10, F87 2.14"}, "gap_eV": {"r²SCAN+rVV10": 3.93, "HSE06-D3(BJ)": 5.39}, "dipole_e_Å": -0.36, "positions_Å": "In9 -5.19 -0.58 14.92; In21 -0.12 1.24 14.42; In23 -7.16 -3.26 14.96; F40 -0.06 1.31 16.34; F41 1.30 0.51 13.12; F72 3.00 3.24 15.85; F84 -6.94 -1.30 14.07; F87 -6.02 -2.05 16.24"}, {"state": "In(dmae)₃", "formula": "InC₁₂H₃₀N₃O₃", "other_starts_relaxed_by_dft_lie_higher_by_eV": [0.06], "bonded_neighbours_Å": {"In1": "O2 2.06, O18 2.08, O34 2.09, N21 2.43, N37 2.46, N5 2.53"}, "bader_charges_e": {"In1": 1.86, "O2": -1.2, "N5": -1.07, "O18": -1.2, "N21": -1.07, "O34": -1.22, "N37": -1.07}, "homo_lumo_gap_eV": {"r²SCAN+rVV10": 4.64, "HSE06-D3(BJ)": 5.15}, "positions_Å": "In1 9.51 10.42 8.68; O2 10.76 9.74 7.18; C3 11.97 9.15 7.53; C4 12.64 9.83 8.73; N5 11.70 9.94 9.85; C6 11.53 8.65 10.52; C7 12.10 10.93 10.84; H8 11.85 8.07 7.75; H9 12.67 9.21 6.69; H10 13.55 9.29 9.03; H11 12.92 10.84 8.44; H12 11.27 7.88 9.80; H13 10.73 8.75 11.26; H14 12.45 8.35 11.03; H15 11.29 11.04 11.57; H16 12.29 11.89 10.36; H17 13.02 10.62 11.36; O18 8.88 10.51 10.65; C19 7.88 9.61 11.01; C20 7.15 9.00 9.81; N21 8.10 8.44 8.83; C22 8.67 7.18 9.31; C23 7.46 8.21 7.53; H24 7.12 10.10 11.63; H25 8.29 8.79 11.64; H26 6.60 9.79 9.29; H27 6.44 8.22 10.15; H28 7.89 6.40 9.36; H29 9.10 7.31 10.30; H30 9.45 6.85 8.62; H31 6.67 7.44 7.62; H32 7.04 9.14 7.17; H33 8.21 7.86 6.82; O34 7.83 11.12 7.66; C35 7.71 12.49 7.52; C36 9.07 13.14 7.29; N37 10.02 12.80 8.38; C38 11.37 13.15 7.92; C39 9.69 13.52 9.61; H40 7.09 12.75 6.65; H41 7.22 12.96 8.40; H42 9.00 14.23 7.20; H43 9.49 12.73 6.37; H44 11.42 14.21 7.61; H45 11.64 12.52 7.08; H46 12.09 13.01 8.73; H47 10.42 13.28 10.38; H48 9.69 14.61 9.44; H49 8.71 13.21 9.97"}, {"state": "InF₃", "formula": "InF₃", "bonded_neighbours_Å": {"In1": "F4 1.92, F3 1.92, F2 1.92"}, "bader_charges_e": {"In1": 2.05, "F4": -0.68}}]}, "notes_on_the_results": {"doubts": ["In the surface with 3 dmae on its In atom and 3 F fewer the ligands come within 2.3 Å of their periodic images, so its energy is that of a crowded layer."]}, "run_times": ["r²SCAN+rVV10 relaxation in our DFT code, with the learned potential PET-MAD choosing the steps, 21 runs (92 to 141 atoms): 27 to 306 s each on 16 vCPUs (AMD EPYC, AMD EPYC 9755, Intel Xeon).", "r²SCAN+rVV10 single point in our DFT code, with a search for lower electronic states, 21 runs (92 to 141 atoms): 34 to 199 s each on 16 vCPUs (AMD EPYC, AMD EPYC 9755, Intel Xeon, Intel Xeon 6975P-C).", "search for low forms with the learned potential PET-MAD and D3(BJ), 9 runs (92 to 141 atoms): 913 to 5,290 s each on 16 vCPUs (AMD EPYC, Intel Xeon).", "search for low forms with the learned potential PET-MAD and D3(BJ) (96 atoms): 1,426 s on 32 vCPUs (AMD EPYC).", "rev-vdW-DF2 single point in our DFT code, with a search for lower electronic states, 5 runs (92 to 141 atoms): 29 to 96 s each on 16 vCPUs (AMD EPYC, AMD EPYC 9755, Intel Xeon, Intel Xeon 6975P-C).", "RPBE single point in our DFT code, with a search for lower electronic states, 5 runs (92 to 141 atoms): 19 to 81 s each on 16 vCPUs (AMD EPYC, AMD EPYC 9755, Intel Xeon).", "HSE06-D3(BJ) single point in our DFT code, with a search for lower electronic states, 2 runs (92 to 96 atoms): 15 s each on one H200.", "ωB97M-V single point in our DFT code, with a search for lower electronic states, 2 runs (92 to 96 atoms): 20 to 52 s each on one H200.", "HSE06-D3(BJ) single point in our DFT code, with a search for lower electronic states, 3 runs (92 to 141 atoms): 12 to 16 s each on one H100.", "ωB97M-V single point in our DFT code, with a search for lower electronic states, 3 runs (92 to 141 atoms): 25 to 48 s each on one H100.", "search for a molecule's low forms with the learned potential OrbMol-v2, 4 runs (2 to 49 atoms): 16 to 276 s each on 8 vCPUs (AMD EPYC).", "r²SCAN+rVV10 relaxation of a molecule in our DFT code, with the learned potential OrbMol-v2 choosing the steps, 5 runs (2 to 49 atoms): 12 to 161 s each on 16 vCPUs (AMD EPYC, Intel Xeon).", "r²SCAN+rVV10 single point of a molecule in our DFT code, with a search for lower electronic states, 3 runs (2 to 17 atoms): 32 to 51 s each on 8 vCPUs (AMD EPYC).", "rev-vdW-DF2 single point of a molecule in our DFT code, with a search for lower electronic states, 3 runs (2 to 17 atoms): 18 to 31 s each on 8 vCPUs (AMD EPYC).", "RPBE single point of a molecule in our DFT code, with a search for lower electronic states, 3 runs (2 to 17 atoms): 9 to 18 s each on 8 vCPUs (AMD EPYC).", "HSE06-D3(BJ) single point of a molecule in our DFT code, with a search for lower electronic states (17 atoms): 17 s on one H200.", "ωB97M-V single point of a molecule in our DFT code, with a search for lower electronic states (17 atoms): 19 s on one H200.", "HSE06-D3(BJ) single point of a molecule in our DFT code, with a search for lower electronic states, 2 runs (2 to 4 atoms): 19 to 23 s each on 8 vCPUs (AMD EPYC).", "ωB97M-V single point of a molecule in our DFT code, with a search for lower electronic states, 2 runs (2 to 4 atoms): 58 to 66 s each on 8 vCPUs (AMD EPYC).", "r²SCAN+rVV10 single point of a molecule in our DFT code, with a search for lower electronic states, 2 runs (49 atoms): 65 to 93 s each on 16 vCPUs (AMD EPYC, Intel Xeon 6975P-C).", "rev-vdW-DF2 single point of a molecule in our DFT code, with a search for lower electronic states (49 atoms): 77 s on 16 vCPUs (AMD EPYC).", "RPBE single point of a molecule in our DFT code, with a search for lower electronic states (49 atoms): 55 s on 16 vCPUs (Intel Xeon).", "HSE06-D3(BJ) single point of a molecule in our DFT code, with a search for lower electronic states (49 atoms): 437 s on 16 vCPUs (Intel Xeon).", "a run of our DFT code that needed more memory (49 atoms): 366 s on 16 vCPUs (Intel Xeon).", "ωB97M-V single point of a molecule in our DFT code, with a search for lower electronic states (49 atoms): 39 s on one H100.", "r²SCAN+rVV10 single point of the bulk crystal in our DFT code, with a search for lower electronic states (8 atoms): 4 s on 16 vCPUs (AMD EPYC).", "rev-vdW-DF2 single point of the bulk crystal in our DFT code, with a search for lower electronic states (8 atoms): 5 s on 16 vCPUs (AMD EPYC).", "RPBE single point of the bulk crystal in our DFT code, with a search for lower electronic states (8 atoms): 4 s on 16 vCPUs (AMD EPYC).", "HSE06-D3(BJ) single point of the bulk crystal in our DFT code, with a search for lower electronic states (8 atoms): 83 s on 16 vCPUs (AMD EPYC).", "ωB97M-V single point of the bulk crystal in our DFT code, with a search for lower electronic states (8 atoms): 22 s on one H200."]}